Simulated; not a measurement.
{"formula": "PuRhIrGe2", "space_group": "I-4m2", "property": "Mössbauer parameters", "of": {"nucleus": "193Ir"}, "method": {"name": "r²SCAN", "program": "dft", "known_error": "These runs use the DFT code's usual PAW data, as the ground state did."}, "notes": ["The hyperfine field rests on the calculated magnetic order, leaves out its orbital and dipolar parts, which can be as large, and isn't given as a value. It has hardly been tested at this nucleus, and may be several times off.", "Spin–orbit coupling is left out, which can move the gradients at and beside Pu and Ir. In our tests it moved some heavy elements' by next to nothing, and Bi's in Bi₂Se₃ by over half.", "The gradients are those of the magnetic state, whose order, uneven filling of the orbitals or slight distortion can give a site a gradient or an asymmetry that the structure's symmetry forbids.", "The remaining notes are on the crystal's structure and ground state.", "A partly filled 5f shell has several states in r²SCAN, and a calculation can end in one that is up to 0.1 eV per atom above the lowest, with another gap and another ranking of the magnetic orders. In our tests, r²SCAN's volumes for metals with moments on plutonium ran from 6% too small to 10% too large.", "The ground state's moments on plutonium are the spins alone, without the orbital moments that spin–orbit coupling brings. The real moments on plutonium, and their order, may be quite different, and in many such metals they vanish.", "DFT can miss strong correlation in the 5f bands of plutonium, so the real states at the Fermi level may be quite different.", "r²SCAN can give a metal moments that are too large, or that the real one lacks, and can choose the wrong order."], "caution": "The crystal's structure or ground state is in some doubt; see the notes after the results.", "values": {"sites": {"Ir": {"isomer_shift_mm_per_s": -0.47, "quadrupole_splitting_mm_per_s": -0.53, "Vzz_1e21_V_per_m2": -3.45, "asymmetry": 0.06, "Vzz_axis": "along c", "contact_hyperfine_field_T": null}}}, "structure": {"cell": {"a": 4.135, "c": 10.485}, "sites": [["Pu", "2a", 0, 0, 0], ["Rh", "2c", 0, 0.5, 0.25], ["Ir", "2d", 0, 0.5, 0.75], ["Ge", "4e", 0, 0, 0.376]], "relaxed_in": "r²SCAN", "starting_structure": "a calculated one from the Alexandria database"}, "ground_state": {"method": "r²SCAN", "program": "dft", "energy_above_hull_meV_per_atom": 0, "magnetic_order": "ferromagnetic", "kind_of_order_is_decided_in_this_method": false}, "notes_on_the_results": {"notes": ["The parameters are for atoms at rest. Velocities are for the γ ray of 73 keV. The splitting has the sign of eQVzz, for the ground level's tabulated quadrupole moment Q of +751 mb (Stone, IAEA, INDC(NDS)-0833, 2021).", "At Ir the calculation gives a contact hyperfine field of −17.3 T, counted as positive along the crystal's net spin moment.", "By Löwdin's projections in the DFT code, Ir's d orbitals hold 8.04 electrons, and dxy + dx²−y² − (dxz + dyz)/2 − dz² is −0.08, with z along the axis of Vzz. These counts move charge from anions to cations, so they compare only between sites with like neighbours, and to about 0.03 electron. A positive imbalance makes Vzz more positive, but uneven p orbitals, which aren't counted, often outweigh it.", "The isomer shift is against Ir metal, from the density at the nucleus by a straight line that is fitted to the measured shifts of 7 sites. So few sites make the known error itself unsure, and five of them are complex ions, which we calculated in salts of our own choice.", "The remaining notes are on the crystal's structure and ground state.", "The magnetic order is undecided, since an order that lay near or below parallel spins in rougher runs has no final run on this structure."]}, "run_times": {"this_property": ["r²SCAN single point with electric field gradients (10 atoms, 2,304 k-points, spin-polarised): 5.5 min on 16 vCPUs (Intel Xeon).", "r²SCAN single point with electric field gradients on a coarser k-mesh as a check (10 atoms, 1,152 k-points, spin-polarised): 2.1 min on 16 vCPUs (Intel Xeon).", "r²SCAN single point (10 atoms, 480 k-points, spin-polarised): 75 s on 16 vCPUs (AMD EPYC).", "Together these used 2.4 vCPU-hours."]}}